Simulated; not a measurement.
{"formula": "Nd(HF)(BF4)2F", "space_group": "P2_1/m", "property": "core-level shift in X-ray photoemission", "of": {"line": "Nd 3d", "reference": "fcc neodymium, in space group 225"}, "method": {"name": "r²SCAN without spin–orbit coupling, with a core electron taken out of one atom in a supercell of 56 atoms, and the valence electrons relaxed (ΔSCF). Our own script subtracts the reference crystal's result", "program": "VASP 6.6.1, with our DFT code and pydefect 0.10.1 for a charged supercell's images", "known_error": "We have set no line of Nd against a measurement, and it may miss by more than other elements' did. Our only tests on halides were five lines of Cl, Br and I, whose shifts lay from 0.3 eV below rough measured ones to 1.7 above them, and in oxides with a gap most shifts were about 1 eV too high."}, "notes": ["The hole leaves the supercell charged. The screening part includes a correction of +1.18 eV for its periodic images, with the electrons' permittivity of 2.0 that our DFT code gives in r²SCAN.", "Counted from the valence band's top, as the known error's measurements of such crystals are too, a shift tells as much of that top as of the atom's charge. Counted from the Fermi level, as most spectra are, the line would lie higher by up to that top's real distance from the conduction band. The top is r²SCAN's, whose error differs between kinds of state, so a small shift between two crystals with unlike tops may be the functional's.", "The 4f electrons of Nd are held in the core, so the line is counted from a valence band's top that leaves out their levels, though those may be the real crystal's highest filled ones.", "The 4f shell of Nd is frozen as in the trivalent ion, so it neither screens a hole nor couples to it. A real line is a multiplet, and lies several eV away if the ion has another valence.", "A positive shift is a higher binding energy than the reference's. The initial-state part is from the level's depth in the ground state, and the screening part is positive where the hole is screened less well than in the reference. Satellites, vibrations and surfaces are left out.", "The level's depth is from the crystal's own cell, and the screening part from two runs of the supercell with the same settings, with the hole and without. There the hole's atom is a species of its own, and the others may have softer PAW files.", "The reference was calculated at its structure as relaxed in r²SCAN.", "The remaining notes are on the crystal's structure and ground state.", "Nd is calculated as trivalent, with its 4f electrons held in the core, so their moment and levels are left out. Its PAW file is pslibrary's, regenerated with an added f projector that was set by agreement with VASP.", "The gap in r²SCAN is usually too narrow, but the 4f levels that are left out, above all Pr's and Tb's, can really lie inside a wide gap, and make the real one narrower still."], "structure": {"cell": {"a": 7.143, "b": 5.878, "c": 8.719, "beta": 112.97}, "sites": [["Nd", "2e", 0.2345, 0.25, 0.1574], ["B", "2e", 0.4219, 0.25, 0.8108], ["B", "2e", 0.739, 0.25, 0.5495], ["H", "2e", 0.9447, 0.25, 0.3616], ["F", "2a", 0, 0, 0], ["F", "2e", 0.2796, 0.25, 0.8868], ["F", "2e", 0.3298, 0.25, 0.6421], ["F", "2e", 0.5735, 0.25, 0.396], ["F", "2e", 0.9506, 0.25, 0.2532], ["F", "2e", 0.9196, 0.25, 0.524], ["F", "4f", 0.2683, 0.556, 0.3593], ["F", "4f", 0.4516, 0.5557, 0.1317]], "relaxed_in": "r²SCAN", "starting_structure": "a calculated one from the Materials Project"}, "values": {"binding_energy_shift_eV": -0.12, "initial_state_part_eV": -4.0, "screening_part_eV": 3.88, "counted_from": "the valence band's top", "reference_counted_from": "the Fermi level"}, "ground_state": {"method": "r²SCAN", "program": "our DFT code", "energy_above_hull_meV_per_atom": 0, "magnetic_order_without_4f_moments": "none"}, "notes_on_the_results": {"notes": ["Only the shift is given, since we have no measured line of the reference to set a scale."]}, "run_times": {"this_property": ["Our DFT code, r²SCAN DFPT permittivity and Born charges with their ground state (28 atoms, 30 k-points): 1.7 min on 16 vCPUs (AMD EPYC).", "pydefect, image-charge correction: 2 s on 4 vCPUs (AMD EPYC).", "Its runs, timed or not, include those on its reference."]}}